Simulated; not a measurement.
{"material": "amorphous SiO₂/largely crystalline HfO₂ with an oxide layer of 75% Gd and 25% Lu", "family": "dipole layers between amorphous silica and largely crystalline hafnia", "design": {"dopant": "Gd", "codopant": "Lu", "share": 25}, "added_cations_1e14_per_cm2": {"Gd": 5.44, "Lu": 1.81}, "method": "Learned potentials made this structure. NEP89 quenched the two films, and PET-MAD relaxed them, and then, with every mass set to 25 u, melted the middle of the stack at 5000 K, held it at 3200 K for 4.5 ps, cooled it to 1400 K in 9 ps and then to 100 K, and relaxed it. r²SCAN in VASP at 420 eV (PAW, Γ point, dipole correction) then relaxed it for up to 12 steps, towards 0.12 eV/Å. Atoms tagged 0 stayed where the potentials put them, and those tagged 2 moved as one body. A threshold shift is the vacuum step of a blank, which is the same stack with a layer of HfO₂, less this stack's. The learned potential is poor for open 4f shells, so it melted Y in place of Gd, and only the DFT relaxation tells the two apart. There Gd is trivalent, with its 4f electrons held in the core, so their levels are left out of the gap. Our DFT code has no PAW file of Eu, Gd or Yb with 4f in the core, so VASP calculated these cells. The undoped ones are our DFT code's.", "check_against_measurements": "This method missed its check: for six elements, differences between mean shifts were 0.32 V off, where 0.25 was allowed and predicting no change gives 0.44. That supports a large change's direction, and not its size. The other quantities are unchecked. Measured with Gd alone, in other stacks: about −0.35 V from a cap of unknown dose, though +0.11 V without the gate's silicon overlayer (Caraveo-Frescas et al., Applied Physics Letters, 2012). No measured shift was compared for Lu.", "limits": "There is no silicon channel, gate metal or fixed charge, and the layer was put at the interface by hand. The potentials have no explicit long-range electrostatics. PET-MAD's energies favour large dipoles more than r²SCAN's do, so it probably exaggerates differences between layers. The slab's free faces can set its gap. The melt's height is fixed by an assumed volume for each oxide, which the added thickness mostly repeats.", "note": "This is one small glass. Its step scatters from glass to glass by 0.6 to 1.2 V, depending on the layer, so only the mean of many is a prediction. A state's shares are of its weight inside VASP's PAW spheres, and another division would give other shares.", "zero_of_the_shifts": "The blank only adds HfO₂ to HfO₂, which should shift nothing, yet its vacuum step lies 0.26 ± 0.05 V from that of the stack with no layer, for an unknown cause. So the zero of these shifts is unsure by about that much, and those from the blank were mostly more negative than the measured ones.", "threshold_shift_of_all_cells_V": {"mean": -0.464, "standard_error": 0.085, "cells": 128, "mean_from_the_stack_with_no_layer": -0.2}, "r2SCAN": {"vacuum_step_hafnia_less_silica_eV": -1.795, "slab_gap_eV": 4.211, "highest_filled_state_shares": {"O": 0.99, "Si": 0.01, "Hf": 0.0, "Lu": 0.01, "Gd": 0.0}, "lowest_empty_state_shares": {"O": 0.14, "Si": 0.0, "Hf": 0.83, "Lu": 0.0, "Gd": 0.04}, "threshold_shift_V": -0.035, "largest_force_left_eV_per_angstrom": 0.268, "dopants": {"Gd": {"effective_coordination_number": 6.02, "oxygen_bond_angstrom": 2.327, "share_of_its_oxygens_on_Si": 0.22, "share_of_its_oxygens_on_Hf": 0.78}, "Lu": {"effective_coordination_number": 4.34, "oxygen_bond_angstrom": 2.127, "share_of_its_oxygens_on_Si": 0.88, "share_of_its_oxygens_on_Hf": 0.12}}, "Si_O_Si_bridges": 42, "oxygens_on_one_Si": 12, "O_O_bonds": 0}, "structure_from_the_learned_potentials": {"cell_angstrom": [10.5, 10.5, 29.0], "elements": "O O Si O O Si O O O O Si Si O Si O O Si Si Si O Si O O O Si Si O O O O Si Si O O O O Si O O O O O Si O Si Si O Si O O O O Si O O O O O O O O Si O Si Si Si O O Si O O O O O Hf O O O O O O Hf Hf Hf Hf O Hf Hf O O O O O O O Hf O Hf O O O O O O Hf O Hf Hf O O Hf O Hf O O O O O Hf Hf Hf O O Hf O O O Hf O O O Hf Hf O O Hf O O O O Hf Hf O O Lu O Lu O O Gd O O O O O O O Gd Gd O Gd O Gd Gd", "tags": "10011100110111100111001010010100011010000001010000110001011001111111010121122121211112211111222221211221122211222122111111112222111221221211222211111111111111111111", "positions_angstrom": [[1.013, 7.683, 13.216], [4.109, 6.675, 7.248], [1.584, 4.051, 7.771], [9.321, 9.755, 12.1], [7.293, 5.474, 11.055], [1.518, 4.203, 10.933], [2.352, 7.379, 5.495], [8.678, 5.124, 7.388], [3.647, 2.151, 9.708], [8.744, 3.547, 9.479], [1.629, 8.667, 6.215], [4.797, 7.394, 12.11], [3.276, 6.987, 12.491], [1.412, 9.034, 9.361], [6.746, 0.364, 11.833], [1.655, 8.47, 7.841], [7.398, 9.168, 8.304], [1.767, 7.094, 11.913], [9.226, 10.07, 10.539], [6.725, 2.012, 16.694], [3.836, 0.393, 6.073], [2.869, 3.189, 7.303], [6.487, 4.336, 18.0], [0.127, 3.354, 7.607], [6.127, 2.039, 15.135], [7.943, 5.652, 6.024], [7.91, 9.407, 5.204], [10.412, 9.554, 9.572], [6.96, 10.434, 7.384], [1.728, 7.953, 10.536], [5.672, 6.67, 7.668], [6.789, 10.482, 5.763], [5.194, 10.15, 5.523], [2.343, 10.336, 9.569], [4.436, 1.436, 12.041], [5.534, 3.272, 6.429], [1.515, 7.644, 14.784], [0.074, 8.82, 5.727], [6.182, 8.06, 8.363], [6.534, 6.389, 6.336], [7.602, 4.289, 5.152], [2.514, 9.981, 5.821], [3.943, 3.288, 6.074], [4.918, 10.36, 9.983], [9.007, 8.393, 5.93], [5.249, 0.027, 11.565], [3.984, 0.674, 7.678], [2.973, 6.073, 6.242], [8.116, 2.613, 7.055], [3.692, 1.853, 5.319], [0.278, 3.21, 11.152], [1.79, 4.378, 9.354], [9.042, 3.619, 7.902], [3.614, 4.779, 5.419], [7.008, 1.477, 5.119], [5.036, 6.685, 10.676], [8.846, 6.849, 5.377], [2.795, 3.566, 11.72], [1.165, 5.629, 11.598], [8.65, 8.45, 7.528], [5.913, 5.393, 8.636], [3.707, 0.613, 9.228], [9.181, 1.227, 10.57], [9.246, 2.829, 10.829], [4.083, 2.776, 11.129], [5.917, 5.343, 10.279], [1.952, 6.107, 15.257], [5.239, 3.924, 10.897], [7.038, 2.917, 5.889], [7.879, 9.558, 9.771], [1.665, 5.462, 6.993], [6.61, 3.46, 14.519], [0.388, 5.958, 23.875], [9.209, 5.861, 20.16], [2.544, 4.123, 19.757], [8.028, 7.699, 21.866], [5.308, 0.703, 22.061], [1.31, 4.55, 17.689], [8.072, 2.447, 23.821], [2.757, 8.684, 15.094], [0.383, 2.458, 23.88], [10.401, 9.642, 18.257], [2.245, 7.67, 19.791], [5.164, 5.894, 18.496], [10.382, 5.708, 18.532], [0.381, 9.46, 23.881], [6.78, 4.198, 23.448], [4.825, 9.282, 18.426], [9.135, 9.536, 20.084], [9.647, 2.717, 15.827], [4.975, 9.648, 16.421], [8.73, 6.227, 17.394], [8.028, 4.196, 21.863], [8.072, 9.444, 23.826], [5.307, 4.203, 22.058], [1.53, 7.709, 23.452], [0.058, 0.706, 22.064], [2.562, 0.795, 19.799], [2.778, 7.714, 21.865], [6.724, 2.421, 19.82], [1.432, 2.4, 19.309], [8.028, 0.695, 21.868], [5.307, 7.706, 22.06], [9.187, 2.495, 20.345], [2.787, 4.629, 16.306], [0.056, 7.708, 22.065], [4.192, 2.454, 22.347], [6.779, 7.699, 23.451], [4.549, 1.843, 15.277], [6.543, 10.376, 18.766], [1.528, 0.708, 23.455], [8.077, 5.943, 23.821], [9.443, 2.453, 22.35], [3.924, 9.493, 20.239], [5.631, 2.452, 23.875], [2.824, 9.46, 23.826], [3.868, 2.461, 20.23], [9.265, 0.91, 18.108], [7.827, 4.142, 19.738], [8.791, 7.369, 15.758], [0.337, 2.405, 17.292], [1.377, 5.79, 19.997], [2.116, 2.707, 16.118], [8.106, 0.897, 19.785], [2.779, 4.206, 21.862], [2.829, 5.958, 23.816], [2.826, 2.461, 23.824], [9.445, 5.952, 22.349], [7.023, 0.784, 14.578], [3.496, 7.68, 18.273], [3.799, 4.163, 18.143], [9.441, 9.455, 22.353], [6.777, 0.698, 23.452], [1.395, 9.636, 19.733], [5.635, 5.952, 23.872], [4.196, 5.955, 22.344], [3.906, 5.87, 20.156], [0.057, 4.203, 22.064], [0.537, 7.645, 18.479], [1.092, 0.393, 17.164], [1.533, 4.206, 23.45], [4.191, 9.456, 22.351], [5.63, 9.451, 23.879], [2.778, 0.712, 21.869], [7.304, 4.907, 13.043], [8.395, 5.691, 14.709], [8.296, 0.933, 12.886], [4.546, 5.823, 16.367], [9.317, 3.884, 18.242], [7.889, 7.629, 19.494], [7.142, 8.348, 15.328], [6.096, 7.705, 18.172], [4.839, 9.054, 12.226], [0.151, 8.07, 15.566], [6.639, 5.852, 19.932], [3.728, 0.647, 18.135], [8.755, 8.82, 17.412], [8.049, 4.073, 16.31], [7.269, 10.214, 16.553], [8.394, 3.059, 12.198], [5.246, 2.413, 18.301], [5.695, 6.734, 13.299], [3.043, 0.432, 15.951], [4.962, 7.676, 15.249]]}, "structure_after_r2SCAN": {"cell_angstrom": [10.5, 10.5, 29.0], "elements": "O O Si O O Si O O O O Si Si O Si O O Si Si Si O Si O O O Si Si O O O O Si Si O O O O Si O O O O O Si O Si Si O Si O O O O Si O O O O O O O O Si O Si Si Si O O Si O O O O O Hf O O O O O O Hf Hf Hf Hf O Hf Hf O O O O O O O Hf O Hf O O O O O O Hf O Hf Hf O O Hf O Hf O O O O O Hf Hf Hf O O Hf O O O Hf O O O Hf Hf O O Hf O O O O Hf Hf O O Lu O Lu O O Gd O O O O O O O Gd Gd O Gd O Gd Gd", "tags": "10011100110111100111001010010100011010000001010000110001011001111111010121122121211112211111222221211221122211222122111111112222111221221211222211111111111111111111", "positions_angstrom": [[0.997, 7.715, 13.128], [4.109, 6.675, 7.248], [1.584, 4.051, 7.771], [9.149, 9.781, 12.168], [7.321, 5.512, 11.009], [1.561, 4.244, 10.931], [2.352, 7.379, 5.495], [8.678, 5.124, 7.388], [3.72, 2.186, 9.716], [8.74, 3.505, 9.475], [1.629, 8.667, 6.215], [4.913, 7.46, 12.086], [3.374, 7.212, 12.562], [1.414, 9.081, 9.348], [6.755, 0.631, 11.61], [1.655, 8.47, 7.841], [7.398, 9.168, 8.304], [1.889, 7.201, 11.882], [9.194, 10.071, 10.593], [6.711, 2.042, 16.573], [3.836, 0.393, 6.073], [2.869, 3.189, 7.303], [6.348, 4.339, 17.924], [0.127, 3.354, 7.607], [5.98, 2.099, 15.07], [7.943, 5.652, 6.024], [7.91, 9.407, 5.204], [10.392, 9.443, 9.705], [6.96, 10.434, 7.384], [1.918, 8.067, 10.518], [5.672, 6.67, 7.668], [6.789, 10.482, 5.763], [5.194, 10.15, 5.523], [2.211, 10.488, 9.471], [4.424, 1.452, 12.077], [5.534, 3.272, 6.429], [1.407, 7.634, 14.718], [0.074, 8.82, 5.727], [6.182, 8.06, 8.363], [6.534, 6.389, 6.336], [7.602, 4.289, 5.152], [2.514, 9.981, 5.821], [3.943, 3.288, 6.074], [4.77, 10.313, 10.024], [9.007, 8.393, 5.93], [5.29, 0.093, 11.531], [3.984, 0.674, 7.678], [2.973, 6.073, 6.242], [8.116, 2.613, 7.055], [3.692, 1.853, 5.319], [0.248, 3.366, 11.209], [1.817, 4.355, 9.351], [9.042, 3.619, 7.902], [3.614, 4.779, 5.419], [7.008, 1.477, 5.119], [5.039, 6.714, 10.663], [8.846, 6.849, 5.377], [2.794, 3.543, 11.739], [1.374, 5.72, 11.538], [8.65, 8.45, 7.528], [5.913, 5.393, 8.636], [3.655, 0.653, 9.217], [9.32, 1.233, 10.63], [9.266, 2.848, 10.844], [4.11, 2.798, 11.155], [5.926, 5.367, 10.271], [1.911, 6.111, 15.155], [5.247, 3.978, 10.961], [7.038, 2.917, 5.889], [7.868, 9.599, 9.766], [1.665, 5.462, 6.993], [6.471, 3.48, 14.388], [0.188, 5.949, 23.788], [9.05, 5.83, 20.091], [2.402, 4.135, 19.68], [7.828, 7.69, 21.779], [5.108, 0.695, 21.974], [1.177, 4.614, 17.574], [7.872, 2.439, 23.734], [2.601, 8.708, 15.059], [0.182, 2.449, 23.793], [10.222, 9.67, 18.225], [2.05, 7.7, 19.717], [5.012, 5.867, 18.428], [10.246, 5.707, 18.477], [0.181, 9.452, 23.794], [6.58, 4.19, 23.361], [4.63, 9.277, 18.34], [8.956, 9.558, 20.019], [9.501, 2.656, 15.74], [4.819, 9.651, 16.35], [8.596, 6.235, 17.338], [7.828, 4.188, 21.776], [7.872, 9.435, 23.74], [5.107, 4.195, 21.971], [1.33, 7.7, 23.365], [-0.142, 0.697, 21.977], [2.395, 0.813, 19.725], [2.578, 7.706, 21.778], [6.556, 2.43, 19.712], [1.29, 2.422, 19.205], [7.828, 0.687, 21.781], [5.107, 7.698, 21.973], [8.998, 2.484, 20.264], [2.656, 4.583, 16.226], [-0.145, 7.7, 21.978], [3.992, 2.446, 22.26], [6.578, 7.69, 23.364], [4.421, 2.021, 15.486], [6.343, 10.4, 18.668], [1.328, 0.7, 23.368], [7.877, 5.934, 23.734], [9.243, 2.444, 22.263], [3.748, 9.497, 20.165], [5.431, 2.443, 23.788], [2.624, 9.451, 23.739], [3.692, 2.452, 20.155], [9.095, 0.92, 18.064], [7.667, 4.132, 19.656], [8.653, 7.366, 15.7], [0.157, 2.395, 17.234], [1.229, 5.788, 19.913], [1.914, 2.688, 16.071], [7.906, 0.9, 19.71], [2.579, 4.198, 21.775], [2.629, 5.95, 23.729], [2.626, 2.453, 23.737], [9.245, 5.944, 22.262], [6.726, 0.797, 14.42], [3.289, 7.701, 18.206], [3.639, 4.151, 18.064], [9.241, 9.447, 22.266], [6.577, 0.69, 23.366], [1.22, 9.662, 19.67], [5.435, 5.944, 23.785], [3.996, 5.947, 22.257], [3.753, 5.839, 20.08], [-0.143, 4.195, 21.977], [0.333, 7.663, 18.461], [0.901, 0.391, 17.106], [1.333, 4.197, 23.363], [3.991, 9.447, 22.264], [5.43, 9.443, 23.792], [2.578, 0.704, 21.782], [7.245, 4.923, 12.977], [8.32, 5.685, 14.647], [8.199, 1.009, 12.882], [4.418, 5.786, 16.324], [9.207, 3.884, 18.174], [7.743, 7.616, 19.388], [6.98, 8.294, 15.28], [5.895, 7.698, 18.128], [5.09, 9.106, 12.252], [0.016, 7.994, 15.469], [6.477, 5.821, 19.857], [3.522, 0.612, 18.06], [8.636, 8.832, 17.307], [7.919, 4.086, 16.239], [7.096, 10.208, 16.452], [8.368, 3.08, 12.184], [5.088, 2.378, 18.131], [5.761, 6.693, 13.245], [2.83, 0.447, 15.873], [4.765, 7.633, 15.167]]}, "run_times": ["melt and quench of 2 cells with the learned potential PET-MAD, 64 runs (164 atoms): 1,991 to 5,593 s each on 4 vCPUs (AMD EPYC, Intel Xeon).", "r²SCAN relaxation in VASP, 128 runs (164 atoms): 2,190 to 6,919 s each on 16 vCPUs (AMD EPYC, Intel Xeon).", "a step, with no result as it stopped with an error, 8 runs: 3,705 to 4,633 s each on 16 vCPUs (AMD EPYC, Intel Xeon)."]}